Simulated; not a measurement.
{"formula": "TiTaZn4", "space_group": "Pmmm", "property": "plasma frequency and Fermi velocity", "method": {"name": "r²SCAN", "program": "The DFT code and BoltzTraP2 26.3.1", "known_error": "In our tests on 28 metals, its plasma frequencies missed the measured ones by 13% in the median and were mostly too high, most of all in the magnets Fe and FeSn, at 1.7 and 2.6 times the measured."}, "notes": ["BoltzTraP2 interpolated the bands from 502 irreducible k-points. The sums over the Fermi surface are at 300 K, without spin–orbit coupling. The plasma frequency is Drude's, unscreened. All electrons are taken to have one mean free path λ, which isn't calculated. Correlations that make electrons heavier are left out.", "These are the figures of the magnetic order that is given, and can change much with that order."], "caution": "The crystal's structure or ground state is in some doubt; see the notes after the results.", "values": {"plasma_frequency_eV": 3.12, "rms_fermi_velocity_1e5_m_per_s": 3.44, "resistivity_times_mean_free_path_1e-16_ohm_m2": 18.6, "lowest_plasma_frequency_eV": 2.2, "highest_plasma_frequency_eV": 4.36, "resistivity_times_mean_free_path_along_best_axis_1e-16_ohm_m2": 10.7, "resistivity_times_mean_free_path_along_worst_axis_1e-16_ohm_m2": 30.4}, "structure": {"cell": {"a": 2.928, "b": 4.207, "c": 7.294}, "sites": [["Ti", "1a", 0, 0, 0], ["Ta", "1g", 0, 0.5, 0.5], ["Zn", "2s", 0.5, 0, 0.3325], ["Zn", "2t", 0.5, 0.5, 0.1657]], "relaxed_in": "r²SCAN", "starting_structure": "a calculated one from the Alexandria database"}, "ground_state": {"method": "r²SCAN", "program": "dft", "energy_above_hull_meV_per_atom": 104, "magnetic_order": "antiferromagnetic", "kind_of_order_is_decided_in_this_method": false}, "notes_on_the_results": {"notes": ["The plasma frequency is 4.36 eV along a, 2.29 along b and 2.20 along c, with a root mean square of 3.12. On their own k-mesh, these sums have 0.47 states per eV and atom at the Fermi level.", "The resistivity times λ is 10.7 × 10⁻¹⁶ Ω m² along a, 29.2 along b and 30.4 along c, with a harmonic mean of 18.6.", "The remaining notes are on the crystal's structure and ground state.", "The magnetic order is undecided, since the lowest states are too close to rank with confidence. DFT often gives a metal weak moments that the real one lacks, so this one's may not be real."]}, "run_times": {"this_property": ["r²SCAN single point with band energies, 5 runs (12 atoms, 504 k-points, spin-polarised): from 40 s (bands at 320 k-points) to 56 s (bands at 198 k-points) on 16 vCPUs (Intel Xeon), summing to 3.9 min.", "BoltzTraP2, band interpolation and Boltzmann transport, 3 runs (12 atoms, 18 bands): from 7 s (81 irreducible k-points) to 7 s (502 irreducible k-points) on 4 vCPUs (AMD EPYC), summing to 21 s.", "Together these used 64 vCPU-minutes."]}}